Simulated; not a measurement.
{"formula": "Sc3AgAu2", "space_group": "P4/mmm", "property": "Mössbauer parameters", "of": {"nucleus": "197Au"}, "method": {"name": "r²SCAN", "program": "dft", "known_error": "Those of linear gold(I) were 11 to 38% too small, and those of square-planar gold(III) up to 1.9 mm/s off, most of all where the measured one is near zero."}, "notes": ["Spin–orbit coupling is left out, which can move the gradients at and beside Au. In our tests it moved some heavy elements' by next to nothing, and Bi's in Bi₂Se₃ by over half.", "The line was fitted to shifts from −1.47 to +2.45 mm/s, so one outside that range may be further off."], "structure": {"cell": {"a": 3.401, "c": 10.134}, "sites": [["Sc", "1a", 0, 0, 0], ["Sc", "2g", 0, 0, 0.3295], ["Ag", "1d", 0.5, 0.5, 0.5], ["Au", "2h", 0.5, 0.5, 0.1668]], "relaxed_in": "r²SCAN", "starting_structure": "a calculated one from the Alexandria database"}, "values": {"sites": {"Au": {"isomer_shift_mm_per_s": null, "quadrupole_splitting_mm_per_s": -0.32, "Vzz_1e21_V_per_m2": -3.03, "asymmetry": 0, "Vzz_axis": "along c"}}}, "ground_state": {"method": "r²SCAN", "program": "dft", "energy_above_hull_meV_per_atom": 16, "magnetic_order": "none"}, "notes_on_the_results": {"notes": ["The parameters are for atoms at rest. Velocities are for the γ ray of 77.3 keV. The splitting has the sign of eQVzz, for the ground level's tabulated quadrupole moment Q of +547 mb (Stone, IAEA, INDC(NDS)-0833, 2021).", "At Au the isomer shift comes out as +5.83 mm/s.", "By Löwdin's projections in the DFT code, Au's d orbitals hold 9.60 electrons, and dxy + dx²−y² − (dxz + dyz)/2 − dz² is 0.00, with z along the axis of Vzz. These counts move charge from anions to cations, so they compare only between sites with like neighbours, and to about 0.03 electron. A positive imbalance makes Vzz more positive, but uneven p orbitals, which aren't counted, often outweigh it.", "The isomer shift is against a source in Pt, from the density at the nucleus by a straight line that is fitted to the measured shifts of 12 sites. It misses those by nearly a fifth of their range, so the shift isn't given as a value."]}, "run_times": {"this_property": ["r²SCAN single point with electric field gradients (6 atoms, 3,380 k-points): 43 s on 4 vCPUs (Intel Xeon).", "r²SCAN single point with electric field gradients on a coarser k-mesh as a check (6 atoms, 1,568 k-points): 20 s on 4 vCPUs (Intel Xeon).", "r²SCAN single point (6 atoms, 726 k-points): 16 s on 4 vCPUs (AMD EPYC).", "Together these used 5.3 vCPU-minutes."]}}